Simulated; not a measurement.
{"formula": "Ba3MnTi2O9", "space_group": "P-3m1", "property": "relaxed structure and formation energy", "method": {"name": "r²SCAN+U (U = 1.7 eV on Mn and 1.4 eV on Ti)", "program": "dft", "known_error": "On oxides and halides with a U in our tests, it missed measured formation enthalpies by 0.03 eV per atom and volumes by 1% on average. Its competing phases and elements may have used any of our builds. Put on one zero, their energies agreed within 0.13 meV per atom in nine of ten, but about one magnetic run in fifty ended in another state."}, "notes": ["A learned potential took the relaxation's first steps, and DFT finished it. No distortion of lower symmetry was looked for, except any that an order of spins or orbitals brings, so the crystal may be unstable against one.", "The hull is built from a list of measured and predicted phases of these elements, in the same method. Most of those were relaxed by a learned potential and then loosely by DFT, which in a few left the potential's cell as it was.", "The energies of the metals with a U, and of O₂, F₂ and Cl₂, each have a shift that is fitted to measured formation enthalpies.", "A label such as Ba1 counts that element's sites, in the structure's order.", "The formation energy is relative to bcc Ba, Mn's fitted energy, Ti's fitted energy and O₂'s fitted energy.", "Our list of phases has no other structure of this formula, so none was compared.", "Its gap is called direct or indirect in the zone of the magnetic cell, which is twice as large as the crystal's primitive cell and folds its bands.", "In our tests on oxides, the gap in r²SCAN with a U missed measured ones by 0.5 eV on average, and was about as often too wide as too narrow.", "r²SCAN+U can choose the wrong magnetic order, or give one to a crystal that really has none."], "values": {"formation_energy_eV_per_atom": -3.085, "energy_above_hull_meV_per_atom": 43, "band_gap_eV": 1.83, "gap_is_direct": false, "least_direct_gap_eV": 1.94, "density_g_per_cm3": 6.27, "volume_Å3_per_atom": 12.47, "magnetic_order": "antiferromagnetic", "kind_of_order_is_decided_in_this_method": true, "net_moment_μB_per_formula_unit": 0.0, "dimensions_of_bonding": 3, "is_polar": false, "nearest_neighbours_Å": {"Mn–O": 1.95, "Ti–O": 1.99, "Ba–O": 2.79}, "neighbours": {"Ba1": "12 O (6 at 2.80 and 6 at 2.81 Å) [BaO₁₂ cuboctahedron]", "Ba2": "12 O (3 at 2.79, 6 at 2.80 and 3 at 2.82 Å) [BaO₁₂ cuboctahedron]", "Mn": "6 O at 1.95 Å [MnO₆ octahedron]", "Ti": "6 O (3 at 1.99 and 3 at 2.00 Å) [TiO₆ octahedron]", "O1": "2 Ti at 1.99 Å (180° apart) and 4 Ba (2 at 2.80 and 2 at 2.82 Å)", "O2": "1 Mn at 1.95 Å, 1 Ti at 2.00 Å (Mn–O–Ti 180°) and 4 Ba (1 at 2.79, 2 at 2.80 and 1 at 2.81 Å)"}, "shortest_distances_of_other_pairs_Å": {"Ba–Ti": 3.4, "Ba–Mn": 3.43, "Ba–Ba": 3.95, "Mn–Ti": 3.96, "Ti–Ti": 3.98}, "lowest_mixture_of_other_formulas": [{"formula": "Ba2MnTiO6", "space_group": "R3m", "share_of_atoms": 0.667, "formation_energy_eV_per_atom": -2.986, "structure_is_from": "our own calculations"}, {"formula": "BaTiO3", "space_group": "R3m", "share_of_atoms": 0.333, "formation_energy_eV_per_atom": -3.412, "structure_is_from": "the Materials Project"}], "energy_above_that_mixture_meV_per_atom": 43}, "structure": {"cell": {"a": 5.607, "c": 6.868}, "sites": [["Ba", "1a", 0, 0, 0], ["Ba", "2d", "1/3", "2/3", 0.3359], ["Mn", "1b", 0, 0, 0.5], ["Ti", "2d", "1/3", "2/3", 0.8313], ["O", "3e", 0.5, 0, 0], ["O", "6i", 0.1643, 0.8357, 0.6641]], "relaxed_in": "r²SCAN+U (U = 1.7 eV on Mn and 1.4 eV on Ti)", "before_relaxation": {"source": "a calculated one from the Alexandria database", "space_group": "P-3m1", "cell": {"a": 5.675, "c": 6.95}, "sites": [["Ba", "1a", 0, 0, 0], ["Ba", "2d", "1/3", "2/3", 0.3353], ["Mn", "1b", 0, 0, 0.5], ["Ti", "2d", "1/3", "2/3", 0.8317], ["O", "3e", 0.5, 0, 0], ["O", "6i", 0.1653, 0.8347, 0.6653]]}}, "notes_on_the_results": {"notes": ["Through its 12 O, Ba1 shares faces with 6 Ba, 2 Mn and 6 Ti, and corners with 12 Ba. Through its 12 O, Ba2 shares faces with 6 Ba, 3 Mn and 5 Ti, and corners with 12 Ba. Through its 6 O, Mn shares faces with 8 Ba, and corners with 6 Ti. Through its 6 O, Ti shares faces with 8 Ba, and corners with 3 Mn and 3 Ti (Ti–O–Ti 180°).", "Occupations of the d shells' natural orbitals, out of 1 for each spin, with U = 1.7 eV on Mn and 1.4 eV on Ti: Mn, majority 0.99 × 3, 0.49 × 2 and minority 0.30 × 2, 0.14 × 3; Ti, 0.28 × 2, 0.19 × 3 in both spins."]}, "run_times": {"relaxation_and_ground_state": ["The learned potential PET-OMat, first guess at the structure, which DFT may not use (15 atoms): 8 s on 4 vCPUs (AMD EPYC).", "r²SCAN+U single point, 6 runs: from 8 s (15 atoms, 36 k-points, light settings) to 23 s (30 atoms, 24 k-points, spin-polarised, light settings) on 4 vCPUs (AMD EPYC), summing to 82 s.", "r²SCAN+U single point, 3 runs (spin-polarised): from 10 s (15 atoms, 288 k-points) to 39 s (30 atoms, 144 k-points) on 16 vCPUs (AMD EPYC), summing to 66 s.", "r²SCAN+U relaxation (15 atoms, 4×4×4 k-mesh, spin-polarised, 5 steps): 12 s on 16 vCPUs (AMD EPYC).", "r²SCAN+U single point with band energies, 3 runs (30 atoms, 144 k-points, spin-polarised): from 30 s (bands at 20 k-points) to 39 s (bands at 42 k-points) on 16 vCPUs (AMD EPYC), summing to 1.8 min.", "Together these used 56 vCPU-minutes."]}}